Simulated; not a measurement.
{"formula": "Sc8CN3S4", "space_group": "R-3m", "property": "Bader charges", "method": {"name": "r²SCAN, with Bader's analysis of the density", "program": "our DFT code", "known_error": "In our tests on over 100 crystals, our DFT code's and VASP's mean charges of an element differed by 0.01 e in the median, and by about 0.3 e at most, in perchlorates, where our DFT code's match a calculation with all the electrons."}, "notes": ["A Bader charge is not an oxidation state: in a salt it's usually smaller, and in an alloy it also counts how the atoms share the space.", "Our own script averages the atoms' charges, and gives any maximum of the density on a bond between two like atoms of a non-metal or metalloid to those atoms.", "Electrons between the atoms, as in an electride, count as an atom's unless the density has a maximum there."], "values": {"mean_charges_e": {"Sc": 1.74, "C": -2.24, "N": -1.98, "S": -1.44}, "mean_basin_volumes_Å3": {"Sc": 9.7, "C": 17.4, "N": 15.7, "S": 22.6}}, "structure": {"cell": {"a": 6.784, "c": 17.491}, "sites": [["Sc", "6c", 0, 0, 0.2653], ["Sc", "18h", 0.1663, 0.8337, 0.0687], ["C", "3a", 0, 0, 0], ["N", "9e", 0.5, 0, 0], ["S", "3b", 0, 0, 0.5], ["S", "9d", 0.5, 0, 0.5]], "relaxed_in": "r²SCAN", "starting_structure": "a calculated one from the Alexandria database"}, "ground_state": {"method": "r²SCAN", "program": "our DFT code", "energy_above_hull_meV_per_atom": 36, "magnetic_order": "none"}, "run_times": {"this_property": ["Our DFT code, r²SCAN single point with Bader charges (16 atoms, 1,024 k-points): 22 s on 16 vCPUs (AMD EPYC)."]}}